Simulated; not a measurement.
{"formula": "CsSbF6", "space_group": "R-3", "property": "point defect", "of": {"defect": "Si on Sb's site"}, "method": {"name": "r²SCAN supercell at one k-point, searched from several starting structures in PBEsol, relaxed in VASP, given its energies by single points in our DFT code, corrected for its size, and set against HSE06's band edges", "program": "VASP 6.6.1 for the supercells' structures, with our DFT code for their energies, our DFT code for the band edges and the permittivity, and pydefect 0.10.1 for the correction", "known_error": "Twenty-four acceptors' levels were 0.26 eV from measured ones on average, and mostly too deep, and localised holes were up to 0.8 eV too deep; formation energies were 0.5 eV off for Schottky and Frenkel pairs, nearly all in halides, and a like calculation of neutral oxygen vacancies was 0.8 eV off. All those tests but the oxygen vacancies' had VASP's energies for the supercells, and not our DFT code's. The cells weren't relaxed again in our DFT code, which would usually change the energies only slightly. A capture's relaxation and emission peak are more sensitive to that."}, "notes": ["Charges from +1 to −1 were calculated, in a supercell of 48 atoms whose images lie 9.5 Å apart. There, at one mean-value k-point, away from Γ, VASP relaxed twelve defect structures with PBEsol, and then, with r²SCAN, the best at each charge that the defect held. A relaxation stops, often at its first step in the second functional, once it is predicted to gain under 4 meV more in the first or 8 meV in the second, and that gain is counted. One that runs out of steps may have up to 50 meV left. The size correction (after Kumagai and Oba) uses a static permittivity of 4.6 to 4.8 by axis.", "The remaining notes are on the crystal's structure and ground state.", "The gap of a halide in r²SCAN is typically 25 to 35% too narrow, by our tests."], "caution": "Some of these results are doubtful; see the notes after them.", "structure": {"cell": {"a": 7.867, "c": 8.088}, "sites": [["Cs", "3a", 0, 0, 0], ["Sb", "3b", 0, 0, 0.5], ["F", "18f", 0.051, 0.2156, 0.6376]], "relaxed_in": "r²SCAN", "starting_structure": "a measured one from the Crystallography Open Database"}, "values": {"host_band_gap_eV": 7.85, "stable_charges": [1, 0, -1], "transition_levels": [{"charges": "+1/0", "above_valence_band_eV": null, "below_conduction_band_eV": null}, {"charges": "0/-1", "above_valence_band_eV": 4.66, "below_conduction_band_eV": 3.2, "kind": "hole localised at the defect"}], "formation_energy_with_fermi_level_at_valence_band_top_eV": {"+1": null, "0": 0.08, "-1": 4.73}, "formation_energy_with_fermi_level_in_mid_gap_eV": 0.08, "growth_for_these_energies": {"favours_the_defect": "most", "chemical_potentials_from_elements_at_0_K_eV": {"Si": -12.54, "Sb": -9.98}, "in_equilibrium_with": ["F₂ gas at 1000 K and 1 bar", "solid SiF₄ from the Materials Project", "solid Cs₂SiF₆ from the Materials Project"]}, "unpaired_electrons": {"+1": null, "0": 1, "-1": 0}, "capture_of_a_carrier": {"charge_before": 0, "captures": "electron", "zero_phonon_line_eV": 3.2, "relaxation_energy_eV": 2.32, "mean_phonon_energy_meV": 66, "huang_rhys_factor": null, "classical_barrier_to_nonradiative_capture_eV": 0.08, "emission_peak_if_radiative_eV": null, "emission_width_at_300_K_eV": null}}, "ground_state": {"method": "r²SCAN", "program": "our DFT code", "energy_above_hull_meV_per_atom": 0, "magnetic_order": "none"}, "notes_on_the_results": {"notes": ["Aligned by the mean electrostatic potential, HSE06's valence-band top lies 1.15 eV below r²SCAN's, and its conduction-band bottom 0.44 eV above r²SCAN's, whose gap is 6.27 eV with the supercell's settings. These values leave out spin–orbit coupling, which hardly changes the ground state's gap. Unless it is said below, a deep level stays put while those edges move, so its depth changes by that edge's shift.", "The formation energies and levels are from single points in our DFT code with r²SCAN, at the same k-point, on the structures that VASP relaxed: the perfect cell's and the defect's at charges of +1, 0 and −1, and also as the trapped hole distorts it. The elements' energies are our DFT code's too, as the chemical potentials are. The structures, the spins, the orbitals that decide which states count and the relaxation that follows a capture are VASP's. So are r²SCAN's own gap and band edges above, and the energy by which the perfect crystal traps a carrier, which therefore compares only roughly with the energies here.", "The level (+1/0) isn't settled, since if the localised hole comes out too deep, it comes out too near the valence band. At the level (0/−1) the hole is localised on a pair of F that were 2.42 Å apart. Its energy is taken from the orbital that it empties, in the distorted cell with that orbital filled, since r²SCAN would spread it out, and moves with the valence-band top from r²SCAN to HSE06.", "At a charge of −1, it has 6 F at 1.71 Å, where Sb had 6 F at 1.90 Å. At a charge of +1, it has 4 F at 1.57 Å, where Sb had 6 F at 1.90 Å (of which 2 F are now 3.13 to 3.23 Å away), and lies 1.1 Å off the site, and one F atom has moved 1.3 Å off its site, and two F have formed a bond of 1.44 Å. At a charge of 0 the defect has the localised hole. It is shared by two F, which close from 2.42 to 1.95 Å and hold 51% and 47% of its orbital.", "At a charge of 0 the defect can capture an electron from the conduction-band bottom, which frees 3.20 eV. The atoms then move, by 6.8 amu^½ Å in mass-weighted distance, and give 2.32 eV to phonons, so the emission peaks at 0.88 eV. Of that relaxation, 0.54 eV is the correction for the cell's size, mostly for the ions' polarisation beyond it. The motion and its forces are only those within the cell. By the forces that set off that motion, the phonons' mean energy is 66 meV, and so the Huang–Rhys factor is 35. That makes the band 0.92 eV wide at half its height in the cold, and 0.99 eV at 300 K. The two states' parabolas cross 0.08 eV up, which is the classical barrier to capture without light. Any error in HSE06's gap passes into these energies. Stiff modes rule the phonons' mean energy, and far softer ones the atoms' motion, so that Huang–Rhys factor can't be trusted. By these energies so much of what the capture frees goes to phonons that it would hardly give light, so its peak and width are only for information. The electron is taken from its band's edge, though by this method it first traps itself in this crystal, by 1.34 eV, which would lower the zero-phonon line by as much. In our tests in GaN, this method's emission peaks were 0.15 to 0.9 eV too low.", "By this method a hole also traps itself in the perfect crystal, by 1.59 eV, so no more than the rest of its depth binds it to the defect.", "F₂ is taken as no richer than at 1000 K and 1 bar, and all else is at 0 K. With the Fermi level near enough to the valence-band top, or less than 3.12 eV below the conduction-band bottom, its energy is below zero, so it would form until it had pushed the Fermi level back.", "The charge 0 may not be stable, since its hole moves with a band edge that may lie far beyond HSE06's. This Si has no valence electron left to give once the defect's charge is −1, so at +1 the further holes are on the host's atoms. Only the nearest neighbours are listed, so longer bonds may be left out. HSE06 often makes so wide a gap too narrow, by a few tenths of an eV or, in the widest, by over 2 eV, so levels may lie further from one edge or both than is given, and one just inside the true gap may be missed. The edges' error also passes into the formation energies of charged states, and of those with a shallow or localised carrier.", "With two or more holes, this defect may have a lower structure than the search found, since the atoms around it can then bond or move in more ways than were tried. So the values that this is likeliest to change aren't given, and the others are for the structures that were found."]}, "run_times": {"this_property": ["Our DFT code, r²SCAN single point (8 atoms, 81 k-points): 8 s on 4 vCPUs (Intel Xeon).", "Our DFT code, HSE06 single point with band energies (8 atoms, 54 k-points, bands at 1 k-point): 19 s on 16 vCPUs (AMD EPYC).", "Our DFT code, r²SCAN single point with band energies (8 atoms, 128 k-points, bands at 4 k-points): 13 s on 4 vCPUs (Intel Xeon).", "Our DFT code, r²SCAN DFPT Γ-point phonons, permittivity and Born charges with their ground state (8 atoms, 81 k-points, further k-points of its own for the field's response): 20 s on 16 vCPUs (AMD EPYC).", "pydefect, finite-size charge corrections, 22 runs: 2 to 4 s each on 4 vCPUs, summing to 51 s.", "Our DFT code, r²SCAN single point, 5 runs (48 atoms, 1 k-point): from 15 s to 31 s (spin-polarised) on 4 vCPUs (Intel Xeon), summing to 98 s.", "Our DFT code, r²SCAN single point with band energies (8 atoms, 128 k-points, bands at 16 k-points): 9 s on 4 vCPUs (Intel Xeon).", "Its runs, timed or not, include those on the perfect crystal, and any on an element, but not those behind its hull of competing phases."]}}